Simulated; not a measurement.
{"formula": "W4Cr3", "space_group": "I4/mmm", "property": "plasma frequency and Fermi velocity", "method": {"name": "r²SCAN", "program": "The DFT code and BoltzTraP2 26.3.1", "known_error": "In our tests on 28 metals, its plasma frequencies missed the measured ones by 13% in the median and were mostly too high, most of all in the magnets Fe and FeSn, at 1.7 and 2.6 times the measured."}, "notes": ["BoltzTraP2 interpolated the bands from 4730 irreducible k-points. The sums over the Fermi surface are at 300 K, without spin–orbit coupling. The plasma frequency is Drude's, unscreened. All electrons are taken to have one mean free path λ, which isn't calculated. Correlations that make electrons heavier are left out.", "These are the figures of the magnetic order that is given, and can change much with that order.", "The remaining notes are on the crystal's structure and ground state.", "r²SCAN puts the magnetic metals Cr, Fe and Co too low in energy beside many of their compounds, so one that has been made can seem unstable, most of all where that element is among its competing phases.", "r²SCAN can give a metal moments that are too large, or that the real one lacks, and can choose the wrong order."], "values": {"plasma_frequency_eV": 3.62, "rms_fermi_velocity_1e5_m_per_s": 4.58, "resistivity_times_mean_free_path_1e-16_ohm_m2": 19.8, "lowest_plasma_frequency_eV": 2.88, "highest_plasma_frequency_eV": 3.94, "resistivity_times_mean_free_path_along_best_axis_1e-16_ohm_m2": 16.9, "resistivity_times_mean_free_path_along_worst_axis_1e-16_ohm_m2": 30.5}, "structure": {"cell": {"a": 3.067, "c": 21.365}, "sites": [["W", "4e", 0, 0, 0.1453], ["W", "4e", 0, 0, 0.4297], ["Cr", "2a", 0, 0, 0], ["Cr", "4e", 0, 0, 0.2847]], "relaxed_in": "r²SCAN", "starting_structure": "a calculated one from the Alexandria database"}, "ground_state": {"method": "r²SCAN", "program": "dft", "energy_above_hull_meV_per_atom": 172, "magnetic_order": "antiferromagnetic"}, "notes_on_the_results": {"notes": ["The plasma frequency is 3.94 eV in the ab plane and 2.88 along c, with a root mean square of 3.62. On their own k-mesh, these sums have 0.34 states per eV and atom at the Fermi level.", "The resistivity times λ is 16.9 × 10⁻¹⁶ Ω m² in the ab plane and 30.5 along c, with a harmonic mean of 19.8."]}, "run_times": {"this_property": ["r²SCAN single point with band energies, 25 runs (14 atoms, 512 k-points, spin-polarised): from 31 s (bands at 426 k-points) to 1.8 min (bands at 320 k-points) on 16 vCPUs, summing to 28 min.", "BoltzTraP2, band interpolation and Boltzmann transport, 5 runs (14 atoms, 24 bands): from 5 s (63 irreducible k-points) to 25 s (1,705 irreducible k-points) on 4 vCPUs, summing to 56 s.", "BoltzTraP2, band interpolation and Boltzmann transport (14 atoms, 24 bands, 4,730 irreducible k-points): 1.9 min on 32 vCPUs (Intel Xeon).", "Together these used 8.4 vCPU-hours."]}}